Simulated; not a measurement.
{"material": "amorphous Ta₆₀La₂₉Si₆Hf₅ oxide", "family": "amorphous high-κ oxides", "design": {"base": "Ta", "second": "Si", "second_percent": 6, "third": "Hf", "third_percent": 5, "fourth": "La", "fourth_percent": 29, "nitrogen": 0}, "nominal_atomic_percent": {"Hf": 1.58, "La": 9.19, "O": 68.3, "Si": 1.9, "Ta": 19.02}, "method": "One cell of this glass, which learned potentials quenched from the melt and DFT then relaxed. One cell's values scatter about the glass's. Springs kept the hot anions from pairing. So fast a quench leaves more disorder than a real glass has, and the composition may really crystallise or unmix. VASP then calculated the cells in r²SCAN+rVV10 at one k-point, without spin. A cell counts as relaxed if no force is over 0.15 eV/Å. A learned potential proposes how the ions follow a strain or a field, and directions in which it slides are pinned. That can leave one cell's modulus a fifth too high. The moduli are Voigt's averages, an upper bound. Neighbours are counted within 1.32 times the cation's usual distance to its three nearest anions, and their means are over the cations. The mean bond length averages each kind of bond's median. The formation energy is from the elements' crystals and molecules, whose runs had their own cutoff and k-meshes, with no correction. The electrons' responses are plain r²SCAN's. The spectrum is of independent electrons on a finer mesh, with the empty bands raised by HSE06's shift. Tauc's line is fitted where α is 30,000 to 200,000 per cm, and no gap is given where it ends well below the cells' lowest transitions. The index is at 633 nm, from ε∞ in a finite field, with that spectrum's dispersion.", "check_against_measurements": {"summary": "Against measurements on dense films and bulk glasses of oxides and oxynitrides, this method's mean error, and its root-mean-square error in a change, were: density 1% low and 5% (45 cases); Young's modulus 18% low and 21% (29 cases); index 1% high and 3% (34 cases); dielectric constant κ 3% low and 37% (76 cases); Tauc gap 13% low and 23% (31 cases, and 1 with no value). Over amorphous materials of all sorts, they were 1% high and 2% for 50 bond lengths, and 1% high and 13% for 53 coordination numbers. No formation energy or thermal conductivity was compared.", "properties": {"density": {"bar": "met", "least_change_taken_as_resolved": "12%"}, "Young's modulus": {"bar": "missed, with an error in a change of 21% (23% among films), against a bar of 11% and 64% for predicting no change", "least_change_taken_as_resolved": "26%"}, "refractive index": {"bar": "missed, with an error in a change of 4.1% among films, against a bar of 3.5% and 19% for predicting no change", "least_change_taken_as_resolved": "7%"}, "dielectric constant κ": {"bar": "missed, with an error in a change of 37% (45% among films), against a bar of 15% and 90% for predicting no change", "least_change_taken_as_resolved": "57%"}, "Tauc gap": {"bar": "missed, with an error in a change of 23%, against a bar of 9% and 39% for predicting no change", "least_change_taken_as_resolved": "26%"}, "mean bond length": {"bar": "missed, with an error in a change of 2.7% among films, against a bar of 2% and 22% for predicting no change", "least_change_taken_as_resolved": "4%"}, "mean coordination number": {"bar": "missed, with an error in a change of 13% (15% among films), against a bar of 10% and 69% for predicting no change", "least_change_taken_as_resolved": "17%"}}}, "atoms_in_the_cell": {"Hf": 1, "La": 10, "O": 71, "Si": 2, "Ta": 20}, "density_g_per_cm3": 7.154, "youngs_modulus_gpa": 85.121, "mean_coordination": 6.333, "mean_bond_length_angstrom": 2.197, "formation_energy_ev_per_atom": -3.284, "bulk_modulus_gpa": 79.528, "shear_modulus_gpa": 32.203, "failures": [], "structure_from_the_learned_potential": {"cubic_cell_side_angstrom": 11.464, "positions_angstrom": {"Hf": [[4.707, 2.416, 4.36]], "La": [[4.306, 6.105, 3.561], [10.042, 11.411, 1.945], [5.99, 6.992, 9.58], [7.393, 4.16, 7.004], [9.501, 5.199, 0.105], [10.105, 7.889, 3.232], [10.361, 1.666, 5.48], [1.704, 6.548, 10.879], [6.226, 0.042, 10.681], [6.267, 10.033, 3.55]], "O": [[0.134, 1.61, 0.945], [10.185, 10.044, 4.648], [8.232, 0.137, 5.634], [10.946, 2.663, 7.809], [8.29, 1.87, 7.569], [4.432, 9.723, 2.047], [10.645, 3.213, 10.324], [10.146, 5.523, 7.208], [8.891, 1.653, 3.274], [7.717, 6.545, 7.713], [8.66, 7.435, 10.107], [7.736, 0.474, 1.257], [0.321, 1.008, 3.714], [8.814, 7.015, 1.338], [10.36, 11.217, 7.22], [6.026, 6.175, 2.021], [6.161, 2.324, 5.942], [2.628, 2.297, 0.609], [5.932, 0.868, 8.468], [9.857, 9.753, 0.233], [3.673, 1.363, 5.773], [10.214, 0.669, 9.645], [3.57, 4.088, 4.743], [8.947, 4.194, 8.986], [3.194, 3.867, 7.245], [2.912, 8.45, 10.367], [1.581, 4.168, 9.697], [0.96, 8.772, 3.313], [3.189, 10.768, 4.288], [3.815, 11.225, 10.701], [1.224, 10.361, 9.161], [3.358, 10.845, 7.714], [1.295, 1.56, 9.614], [4.105, 2.703, 10.029], [4.49, 4.168, 0.628], [8.68, 6.415, 5.011], [6.768, 9.086, 11.154], [0.53, 4.434, 0.543], [5.428, 1.753, 0.732], [9.81, 8.491, 7.5], [5.115, 9.525, 8.899], [7.932, 3.587, 1.38], [11.322, 7.117, 5.258], [1.112, 0.765, 6.736], [1.142, 5.269, 7.538], [1.738, 9.443, 6.014], [1.243, 3.452, 2.759], [6.08, 5.517, 5.538], [5.911, 3.463, 2.929], [5.607, 10.641, 6.23], [6.957, 5.388, 11.042], [2.607, 5.979, 1.548], [8.26, 9.416, 2.291], [9.176, 3.714, 5.352], [6.099, 0.961, 3.57], [5.615, 4.665, 8.508], [5.867, 8.064, 7.046], [3.737, 5.931, 9.719], [7.897, 8.903, 5.321], [2.767, 6.632, 6.071], [10.869, 6.072, 9.62], [7.767, 1.901, 10.371], [10.578, 5.365, 3.288], [3.34, 1.702, 3.107], [3.227, 8.131, 3.888], [1.747, 11.105, 1.869], [0.058, 6.76, 1.343], [5.908, 7.795, 4.191], [7.499, 10.187, 7.774], [1.76, 5.856, 4.026], [0.404, 4.073, 5.43]], "Si": [[5.984, 9.623, 7.487], [4.19, 2.618, 0.203]], "Ta": [[0.266, 0.354, 8.534], [10.257, 5.223, 5.154], [2.153, 4.843, 5.873], [3.868, 4.235, 8.933], [1.596, 1.606, 2.48], [9.127, 2.254, 9.28], [8.402, 8.656, 0.488], [7.29, 1.91, 2.37], [6.734, 0.771, 6.85], [2.65, 11.329, 6.112], [3.2, 10.052, 9.506], [6.268, 4.624, 1.16], [9.423, 6.965, 8.424], [6.923, 7.178, 5.603], [2.758, 9.788, 2.801], [0.993, 5.344, 2.292], [9.209, 10.018, 6.21], [0.93, 2.731, 11.074], [1.606, 7.899, 4.998], [11.317, 4.397, 8.536]]}}, "structure_relaxed_by_dft": {"cubic_cell_side_angstrom": 11.397, "positions_angstrom": {"Hf": [[4.709, 2.432, 4.328]], "La": [[4.25, 6.099, 3.516], [10.074, 11.259, 1.992], [5.879, 6.958, 9.54], [7.384, 4.166, 6.934], [9.506, 5.178, 0.164], [9.881, 7.851, 3.318], [10.33, 1.627, 5.458], [1.674, 6.545, 10.779], [6.171, 0.033, 10.654], [6.262, 10.002, 3.452]], "O": [[0.126, 1.633, 0.993], [10.118, 10.103, 4.587], [8.146, 0.136, 5.597], [10.86, 2.622, 7.781], [8.208, 1.858, 7.536], [4.389, 9.687, 2.004], [10.586, 3.187, 10.277], [10.063, 5.465, 7.149], [8.934, 1.627, 3.243], [7.655, 6.555, 7.642], [8.629, 7.436, 10.062], [7.685, 0.413, 1.286], [0.453, 1.028, 3.803], [8.723, 6.976, 1.354], [10.287, 11.139, 7.199], [6.045, 6.164, 2.061], [6.085, 2.387, 5.951], [2.631, 2.274, 0.598], [5.899, 0.793, 8.422], [9.857, 9.713, 0.216], [3.67, 1.346, 5.717], [10.144, 0.653, 9.614], [3.553, 4.078, 4.665], [8.902, 4.187, 8.95], [3.162, 3.787, 7.167], [3.013, 8.384, 10.349], [1.58, 4.085, 9.593], [0.863, 8.704, 3.282], [3.109, 10.713, 4.225], [3.771, 11.202, 10.669], [1.188, 10.225, 9.17], [3.337, 10.742, 7.671], [1.33, 1.495, 9.572], [4.154, 2.692, 9.992], [4.455, 4.179, 0.701], [8.565, 6.275, 4.97], [6.722, 9.065, 11.155], [0.585, 4.419, 0.502], [5.443, 1.783, 0.782], [9.794, 8.446, 7.446], [5.123, 9.498, 8.889], [7.947, 3.578, 1.377], [11.196, 7.051, 5.248], [1.111, 0.773, 6.739], [1.135, 5.265, 7.472], [1.679, 9.4, 5.986], [1.282, 3.458, 2.716], [5.996, 5.479, 5.464], [5.947, 3.454, 2.94], [5.548, 10.579, 6.162], [6.89, 5.377, 10.972], [2.572, 6.057, 1.539], [8.272, 9.363, 2.273], [9.112, 3.636, 5.293], [6.134, 0.976, 3.606], [5.579, 4.66, 8.413], [5.764, 8.021, 6.997], [3.692, 5.868, 9.658], [7.973, 8.748, 5.193], [2.76, 6.606, 6.005], [10.819, 6.042, 9.549], [7.691, 1.896, 10.337], [10.505, 5.324, 3.228], [3.405, 1.69, 3.031], [3.14, 8.098, 3.83], [1.639, 11.035, 1.833], [11.391, 6.685, 1.225], [5.802, 7.824, 4.199], [7.476, 10.065, 7.66], [1.703, 5.829, 4.009], [0.392, 3.998, 5.385]], "Si": [[5.922, 9.579, 7.438], [4.194, 2.629, 0.238]], "Ta": [[0.265, 0.313, 8.514], [10.191, 5.151, 5.104], [2.136, 4.805, 5.826], [3.842, 4.18, 8.856], [1.632, 1.601, 2.48], [9.056, 2.238, 9.239], [8.399, 8.599, 0.43], [7.316, 1.9, 2.362], [6.659, 0.795, 6.776], [2.622, 11.263, 6.067], [3.179, 10.004, 9.478], [6.264, 4.612, 1.187], [9.367, 6.928, 8.363], [6.832, 7.135, 5.575], [2.698, 9.719, 2.744], [0.967, 5.341, 2.258], [9.142, 9.963, 6.177], [0.935, 2.689, 11.012], [1.538, 7.853, 4.969], [11.246, 4.36, 8.484]]}}, "run_times": ["melt and quench on the learned potential PET-MAD-S 1.6 (with VASP's single points, to correct its pressure), 6 runs (98 to 104 atoms): 6,032 to 8,514 s each on 4 vCPUs (AMD EPYC, Intel Xeon).", "r²SCAN+rVV10 relaxation in VASP, 6 runs (98 to 104 atoms): 497 to 9,189 s each on 16 vCPUs (AMD EPYC, Intel Xeon).", "r²SCAN response to a field in VASP, 4 runs (98 to 101 atoms): 1,964 to 4,275 s each on 16 vCPUs (AMD EPYC, Intel Xeon).", "r²SCAN+rVV10 force constants in VASP, 4 runs (98 to 101 atoms): 1,014 to 1,514 s each on 16 vCPUs (AMD EPYC, Intel Xeon).", "r²SCAN+rVV10 elastic constants in VASP, 6 runs (98 to 104 atoms): 1,031 to 2,067 s each on 16 vCPUs (AMD EPYC, Intel Xeon).", "HSE06 levels in VASP, 4 runs (98 to 101 atoms): 303 to 575 s each on 16 vCPUs (AMD EPYC, Intel Xeon).", "r²SCAN optical spectrum in VASP, 4 runs (98 to 101 atoms): 569 to 954 s each on 16 vCPUs (AMD EPYC, Intel Xeon)."]}